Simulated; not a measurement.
{"formula": "ZnSeO3", "space_group": "Pbca", "property": "relaxed structure and ground state", "method": {"name": "rev-vdW-DF2", "program": "VASP 6.6.1", "in_general": "The crystal is relaxed with density functional theory in VASP, a plane-wave PAW code, using rev-vdW-DF2, a nonlocal van der Waals functional, with spin. DFT starts from a learned potential's guess (PET-MAD or PET-OMat) where that lies near the starting structure, and from the starting structure too where the guess goes far. A few collinear magnetic orders are tried wherever a moment survives, and the relaxation keeps the starting symmetry unless such an order lowers it. All this is at 0 K, for perfectly ordered crystals, without zero-point energy, spin–orbit coupling or a Hubbard U. VASP gives the energies, forces and stresses, and our own optimiser moves the atoms and the cell, with the stress corrected for the finite cutoff."}, "values": {"volume_Å3_per_atom": 13.54, "density_g_per_cm3": 4.72, "formation_energy_eV_per_atom": -1.161, "band_gap_eV": 4.01, "least_direct_gap_eV": 4.04, "magnetic_order": "none"}, "structure": {"cell": {"a": 6.249, "b": 12.068, "c": 7.18}, "sites": [["Zn", "8c", 0.137, 0.0951, 0.1073], ["Se", "8c", 0.111, 0.1445, 0.5485], ["O", "8c", 0.0173, 0.5912, 0.1517], ["O", "8c", 0.1539, 0.5673, 0.5383], ["O", "8c", 0.2042, 0.2319, 0.9609]], "relaxed_in": "rev-vdW-DF2", "starting_structure": "a measured one from the Crystallography Open Database", "before_relaxation": {"space_group": "Pbca", "cell": {"a": 6.225, "b": 11.976, "c": 7.188}, "sites": [["Zn", "8c", 0.1352, 0.0957, 0.1074], ["Se", "8c", 0.1118, 0.1425, 0.5445], ["O", "8c", 0.0154, 0.5932, 0.1518], ["O", "8c", 0.1602, 0.5655, 0.5311], ["O", "8c", 0.202, 0.234, 0.9657]]}}, "measured": ["Measured at an unlisted temperature: a = 6.225 Å, b = 11.976 Å and c = 7.188 Å (Bensch and Günter, Zeitschrift für Kristallographie 174, 291, 1986; COD 9017370). The relaxed volume is 1.0% larger. In the measured cell, the relaxed fractional coordinates put every atom within 0.07 Å of its measured place."], "notes_on_the_results": {"notes": ["Relaxed ZnSeO₃: space group Pbca, 40 atoms in the primitive cell, 13.54 Å³ per atom, 4.72 g/cm³", "Neighbours: Zn has 5 O at 1.98 to 2.18 Å. Se has 3 O (1 at 1.72, 1 at 1.74 and 1 at 1.77 Å) [SeO₃ trigonal pyramid]. O1 has 1 Se at 1.77 Å and 2 Zn at 1.98 and 2.18 Å. O2 has 1 Se at 1.74 Å and 2 Zn at 2.03 and 2.12 Å. O3 has 1 Se at 1.72 Å and 1 Zn at 2.00 Å (Se–O–Zn 117°). The shortest Zn–Zn distance is 3.25 Å.", "Formation energy: −1.161 eV per atom, from hcp Zn (space group P6_3/mmc), trigonal Se (space group P3_121) and O₂ molecules.", "Magnetism: no moments survive from a start with parallel spins.", "Band gap (rev-vdW-DF2): 4.01 eV, indirect, from a point near k = (0.21, 0, 0.33) to a point near k = (0, 0, 0.24). At their nearest, the two edges' k-points lie 0.23 Å⁻¹ apart. The least direct gap is 4.04 eV, at a point near k = (0.25, 0, 0.33). Here k is in the reciprocal axes of the conventional cell."]}, "run_times": {"this_calculation": ["The learned potential PET-MAD, first guess at the structure, which DFT may not use (40 atoms): 11 s on 4 vCPUs (Intel Xeon).", "VASP, rev-vdW-DF2 single point, 2 runs (40 atoms): 3.1 min (12 k-points, spin-polarised, light settings) and 4.2 min (48 k-points) on 32 vCPUs (Intel Xeon).", "The learned potential PET-OMat, finite-difference Hessian to precondition DFT's relaxation (40 atoms): 17 s on 4 vCPUs (AMD EPYC).", "VASP, rev-vdW-DF2 relaxation (40 atoms, 12 k-points, 4 steps): 7.9 min on 32 vCPUs (AMD EPYC).", "VASP, rev-vdW-DF2 single point with band energies (40 atoms, 18 k-points, bands at 122 k-points): 24 min on 32 vCPUs (AMD EPYC).", "Together these used 21 vCPU-hours."]}}